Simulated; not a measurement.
{"material": "amorphous Hf₃₈Zr₂₄Ta₂₁Nb₁₇ oxide", "nominal_atomic_percent": {"Hf": 11.91, "Nb": 5.33, "O": 68.65, "Ta": 6.58, "Zr": 7.52}, "how_its_cells_were_made": "The learned potential PET-MAD-S 1.6 cooled 6 melts of about 100 atoms (starting temperature 3900 to 4400 K) at 85 to 97 K/ps, with its pressure corrected to DFT's, to 45% of their starting temperature, and then to 300 K in a few ps. VASP, in r²SCAN+rVV10 without spin, then relaxed each glass's atoms and volume at 0 K. Springs kept the hot anions from pairing. So fast a quench leaves more disorder than a real glass has, and the composition may really crystallise or unmix.", "cell": "Number 1 of 6. One cell's values scatter about the glass's.", "atoms_in_the_cell": {"Hf": 12, "Nb": 5, "O": 70, "Ta": 7, "Zr": 8}, "structure": {"method": "A learned potential's quench, last relaxed in r²SCAN+rVV10 by our DFT code.", "cubic_cell_side_angstrom": 10.854, "positions_angstrom": {"Hf": [[1.94, 9.98, 3.46], [1.43, 2.64, 2.93], [0.53, 8.16, 5.54], [2.72, 6.97, 2.23], [9.75, 8.85, 8.45], [9.39, 1.13, 2.5], [7.73, 2.42, 8.09], [10.67, 5.89, 10.28], [8.04, 4.98, 2.32], [10.11, 0.69, 5.65], [3.44, 5.4, 9.74], [7.65, 3.27, 4.9]], "Nb": [[5.72, 7.73, 8.81], [5.13, 4.2, 7.27], [0.24, 4.74, 5.09], [7.66, 8.08, 0.98], [10.66, 2.2, 10.48]], "O": [[4.59, 7.32, 5.86], [1.36, 0.9, 0.09], [9.74, 5.6, 3.39], [9.1, 10.0, 6.68], [9.59, 8.64, 1.48], [5.0, 4.75, 5.62], [2.06, 8.94, 1.54], [3.82, 10.83, 0.87], [4.85, 2.22, 1.61], [7.21, 0.46, 8.4], [2.36, 1.04, 3.6], [6.15, 8.81, 4.55], [7.07, 9.8, 1.2], [3.24, 5.61, 0.89], [5.61, 1.26, 10.15], [9.66, 8.15, 4.23], [3.35, 2.1, 6.16], [0.9, 8.89, 7.42], [5.83, 9.03, 7.4], [0.53, 10.13, 4.94], [5.19, 0.18, 6.04], [5.68, 2.35, 7.58], [3.28, 4.03, 8.02], [3.4, 9.81, 7.35], [7.21, 7.09, 2.56], [7.22, 4.31, 7.01], [4.04, 10.23, 3.97], [1.56, 5.59, 9.49], [1.22, 4.54, 3.53], [2.56, 8.7, 5.1], [9.59, 0.35, 0.52], [3.17, 1.1, 8.74], [10.65, 1.97, 4.16], [6.99, 4.97, 4.03], [7.13, 3.57, 9.65], [6.28, 4.44, 1.43], [9.02, 6.27, 0.96], [6.13, 2.21, 4.44], [0.27, 10.63, 2.38], [8.3, 9.17, 9.84], [1.01, 6.19, 5.81], [6.48, 7.37, 10.59], [9.59, 5.52, 8.55], [8.75, 0.04, 4.18], [10.66, 7.92, 9.95], [4.15, 5.99, 3.27], [3.93, 7.43, 9.71], [2.21, 9.47, 9.95], [1.1, 7.65, 3.49], [9.14, 1.77, 9.38], [0.98, 0.89, 7.1], [0.78, 6.5, 1.32], [2.43, 3.09, 1.24], [8.7, 2.1, 6.31], [5.26, 9.57, 9.74], [0.91, 3.47, 6.31], [1.1, 2.72, 9.16], [8.51, 3.11, 3.11], [10.72, 2.37, 1.64], [3.47, 3.23, 3.66], [5.14, 5.78, 8.39], [7.52, 6.98, 5.63], [9.71, 7.52, 6.81], [10.81, 10.42, 9.18], [4.39, 3.65, 10.44], [10.17, 3.96, 10.74], [4.34, 8.05, 1.6], [7.39, 7.01, 8.24], [9.28, 4.72, 5.71], [7.66, 1.78, 1.04]], "Ta": [[1.78, 10.33, 8.27], [8.5, 5.96, 7.1], [2.09, 2.55, 7.47], [4.4, 9.2, 5.64], [6.26, 2.82, 0.28], [10.3, 7.18, 2.53], [3.83, 9.13, 0.18]], "Zr": [[3.35, 1.74, 0.04], [4.31, 1.43, 4.47], [5.17, 0.26, 8.07], [8.08, 8.96, 5.2], [4.17, 4.13, 2.07], [5.8, 6.64, 4.43], [7.68, 0.14, 10.42], [0.39, 9.86, 0.42]]}}, "density": {"method": "The volume that VASP's r²SCAN+rVV10 gave after the learned potential's quench.", "known_error": "It was 4% from the measured density (root mean square) in 45 oxide glasses and dense films.", "g_per_cm3": 7.43}, "thermal_conductivity": {"method": "Calculated by the harmonic theory of Allen and Feldman, in r²SCAN+rVV10 without spin, by our plane-wave PAW DFT code. That relaxed the cell's atoms again at its volume, to 0.003 eV/Å, and found its force constants by perturbation theory, at 500 eV and Γ. They were interpolated to 4×4×4 wavevectors, with the long-ranged forces of the Born charges. A mode's diffusivity sums its couplings to the others by the heat flux, and we gave that sum's delta function a Gaussian's standard deviation of 1.1 meV, which is four spacings of the lower half of the modes. The modes have Bose–Einstein statistics, and the structure is frozen at every temperature. Anharmonicity, the long free paths of sound waves, any electrons' heat and a film's interfaces are left out.", "known_error": "It usually reads low, and it failed its check on films. For about 55 bulk oxide glasses at room temperature, it gave a median 0.8 of the measured value, and 0.65 to 1.1 for eight in ten. About a quarter of those were measured as diffusivities, which we multiplied by our own heat capacities. For 19 oxide and nitride films the median was 0.8 too, but that range was 0.5 to 1.6, and it predicted the changes between one laboratory's films no better than assuming none. In–Zn and In–Ga–Zn oxides read 0.45 to 0.75, and no oxide of Hf or Zr could be checked. Other temperatures are nearly unchecked, and the cold values can be much lower still, as Si₃N₄'s was at 100 K.", "cautions": ["Some of these results are doubtful; see the notes after them."], "at_300_k_w_per_m_k": 0.825, "along_x_y_and_z_at_300_k_w_per_m_k": [0.802, 0.874, 0.799], "by_temperature_w_per_m_k": {"100 K": 0.4, "150 K": 0.558, "200 K": 0.676, "250 K": 0.762, "300 K": 0.825, "400 K": 0.904, "500 K": 0.949, "600 K": 0.976}, "notes_on_the_results": {"cautions": ["In this cell, some interpolated modes away from Γ are imaginary, and are left out."]}}, "dielectric_response": {"method": "Perturbation theory in r²SCAN+rVV10 by our DFT code, on a shifted 2×2×2 mesh, with the ions' part from the harmonic modes at Γ. One soft mode can dominate that part in a cell.", "known_error": "These weren't themselves checked against measurements. In 356 oxide cells both constants were a median 2% above those of a method in VASP, whose static constant erred by about 25% against measured oxides. That one was 1.6 to 1.8 times too high for five of nine films with much La or Zr, and only 0.4 to 0.6 of the four highest measured constants, those of Nb₂O₅, SrTa₂O₆, LaLuO₃ and a bismuth borate.", "electronic_dielectric_constant": 4.68, "static_dielectric_constant": 29.8, "mean_born_charges_e": {"Hf": 5.26, "Nb": 5.98, "O": -2.55, "Ta": 6.25, "Zr": 5.23}}, "run_times": ["r²SCAN+rVV10 relaxation, perturbation theory with a field and Allen–Feldman sums in our DFT code (102 atoms): 760 s on 16 vCPUs (AMD EPYC)."]}